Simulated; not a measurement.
{"formula": "Rb3Ca2MgCl9", "space_group": "P-3m1", "property": "effective masses", "method": {"name": "r²SCAN+rVV10 without spin–orbit coupling or phonons, as the bare bands' conductivity masses, averaged over each edge's carriers at 300 K", "program": "The DFT code and BoltzTraP2 26.3.1", "known_error": "In our tests against HSE06 with spin–orbit coupling, r²SCAN's mean masses were 8% off for the electrons of 12 semiconductors and 13% off for the holes of nine, which were mostly too light."}, "notes": ["A carrier's mass is the harmonic mean over directions.", "The distance to the next band is the least at one k-point, among the states within 0.1 eV of the edge.", "Spin–orbit coupling splits a degenerate valence top, and can make the holes' density-of-states mass lighter.", "The remaining notes are on the crystal's structure and ground state.", "The gap of a halide in r²SCAN+rVV10 is typically 25 to 35% too narrow, by our tests."], "values": {"electron_mass_mₑ": 0.42, "electron_masses_by_direction_mₑ": {"in the ab plane": 0.42, "along c": 0.41}, "electron_density_of_states_mass_mₑ": 0.41, "effective_density_of_conduction_states_at_300_K_per_cm3": 6.6e+18, "conduction_bottom_at": "Γ", "distance_to_the_next_conduction_band_eV": 0.41, "hole_mass_mₑ": 2.2, "hole_masses_by_direction_mₑ": {"in the ab plane": 2.1, "along c": 2.2}, "hole_density_of_states_mass_mₑ": 8.3, "effective_density_of_valence_states_at_300_K_per_cm3": 6e+20, "valence_top_at": "A", "distance_to_the_next_valence_band_eV": 0.0}, "structure": {"cell": {"a": 7.355, "c": 9.021}, "sites": [["Rb", "1a", 0, 0, 0], ["Rb", "2d", "1/3", "2/3", 0.3328], ["Ca", "2d", "1/3", "2/3", 0.8228], ["Mg", "1b", 0, 0, 0.5], ["Cl", "3e", 0.5, 0, 0], ["Cl", "6i", 0.1595, 0.8405, 0.6579]], "relaxed_in": "r²SCAN+rVV10", "starting_structure": "a calculated one from the Alexandria database"}, "ground_state": {"method": "r²SCAN+rVV10", "program": "dft", "energy_above_hull_meV_per_atom": 12, "magnetic_order": "none"}, "notes_on_the_results": {"notes": ["Three bands meet at the valence top, to within 5 meV."]}, "run_times": {"this_property": ["r²SCAN+rVV10 single point with band energies, 6 runs (15 atoms, 18 k-points): from 4 s (bands at 24 k-points) to 16 s (bands at 110 k-points) on 16 vCPUs, summing to 77 s.", "BoltzTraP2, band interpolation and Boltzmann transport (15 atoms, 11 bands, 501 irreducible k-points): 10 s on 4 vCPUs (Intel Xeon).", "Together these used 21 vCPU-minutes."]}}